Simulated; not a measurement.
{"formula": "CaY2Sn9", "space_group": "P4/mmm", "property": "Bader charges", "method": {"name": "r²SCAN, with Bader's analysis of the density", "program": "our DFT code", "known_error": "In our tests on over 100 crystals, our DFT code's and VASP's mean charges of an element differed by 0.01 e in the median, and by about 0.3 e at most, in perchlorates, where our DFT code's match a calculation with all the electrons."}, "notes": ["Sites are numbered by element in the order of the structure's list, and are given only where an element's atoms differ by 0.05 e or more.", "A Bader charge is not an oxidation state: in a salt it's usually smaller, and in an alloy it also counts how the atoms share the space.", "Our own script averages the atoms' charges, and gives any maximum of the density on a bond between two like atoms of a non-metal or metalloid to those atoms.", "Electrons between the atoms, as in an electride, count as an atom's unless the density has a maximum there.", "The values leave out spin–orbit coupling.", "The remaining notes are on the crystal's structure and ground state.", "r²SCAN puts grey tin, the reference for Sn, about 0.1 eV per atom too far below white tin, the metal (against the real difference in Mehl et al., arXiv:2010.07168). So a metal's formation energy can be about 0.1 eV too high for each Sn atom, as our fit to measured intermetallics also finds, with a wide scatter. That changes its energy above the hull only where elemental Sn is a competing phase."], "values": {"mean_charges_e": {"Ca": 1.33, "Y": 1.57, "Sn": -0.5}, "charges_of_unlike_sites_e": {"Sn1": -0.44, "Sn2": -0.53, "Sn3": -0.53, "Sn4": -0.48}, "mean_basin_volumes_Å3": {"Ca": 14.3, "Y": 17.2, "Sn": 29.4}}, "structure": {"cell": {"a": 4.706, "c": 14.156}, "sites": [["Ca", "1a", 0, 0, 0], ["Y", "2g", 0, 0, 0.3358], ["Sn", "1c", 0.5, 0.5, 0], ["Sn", "2e", 0, 0.5, 0.5], ["Sn", "2h", 0.5, 0.5, 0.3335], ["Sn", "4i", 0, 0.5, 0.1683]], "relaxed_in": "r²SCAN", "starting_structure": "a calculated one from the Alexandria database"}, "ground_state": {"method": "r²SCAN", "program": "our DFT code", "energy_above_hull_meV_per_atom": 68, "magnetic_order": "none"}, "run_times": {"this_property": ["Our DFT code, r²SCAN single point with Bader charges (12 atoms, 288 k-points): 42 s on 4 vCPUs (Intel Xeon)."]}}